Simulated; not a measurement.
{"formula": "RbBiMnTe3", "space_group": "P2_1/m", "property": "orbital make-up of the electronic states", "method": {"name": "r²SCAN+rVV10, with Löwdin's projections of the states", "program": "our DFT code", "known_error": "In our tests on 61 crystals, our DFT code and VASP agreed within 0.05 eV on a centre and 1 point on a share nine times in ten, but another choice of orbitals often changes a share by 10 to 60% of itself, and typically moves a centre by 0.1 eV, or by 0.3 for an early metal's d and 0.7 for a metal's p."}, "notes": ["Our DFT code projects the states on free atoms' orbitals, made orthogonal by Löwdin's method, and our own script averages over energy, so counts and shares are approximate.", "A shell's centre is the mean energy of the middle 80% of its filled states, over all its element's atoms, and its marks are the means around their 10% and 90% points. Its count includes its share of the bonds, so a formally empty shell has one too.", "Energies are from the valence-band top, and states are counted down to −12 eV, or −17 for Rb 4p, Bi 6s, Bi 6p, Te 5s and Te 5p. A shell may have gaps between its marks, so its centre is a mean and needn't be a level. Weight in a distant band can pull a mark far out, and the centre too.", "The shares of the highest filled and the lowest empty state are means over any states that are degenerate with them. Those within 0.3 eV can differ, since a flatter band nearby can outweigh that state.", "The rest of the states lies in shells that aren't named, such as most elements' outer s, or in no orbital, as between the atoms. Most metals' empty p shells aren't projected on, so their neighbours' counts and shares take in part of that weight.", "These states are calculated without spin–orbit coupling, which would split Bi 6p, Rb 4p and Te 5p.", "The remaining notes are on the crystal's structure and ground state.", "Without spin–orbit coupling, the gap in r²SCAN+rVV10 of a compound of Pb, Bi or Po can be far wider than the real one, as it is in PbTe and Bi₂Te₃.", "With spin–orbit coupling a gap in r²SCAN+rVV10 is usually too narrow, so it needn't be nearer the real one than the gap without.", "r²SCAN+rVV10 can choose the wrong magnetic order, or give one to a crystal that really has none."], "caution": "The crystal's structure or ground state is in some doubt; see the notes after the results.", "structure": {"cell": {"a": 9.983, "b": 4.484, "c": 10.403, "beta": 107.25}, "sites": [["Rb", "2e", 0.2006, 0.25, 0.2405], ["Bi", "2e", 0.6687, 0.25, 0.1286], ["Mn", "2e", 0.0776, 0.25, 0.601], ["Te", "2e", 0.1118, 0.25, 0.8703], ["Te", "2e", 0.539, 0.25, 0.8313], ["Te", "2e", 0.7981, 0.25, 0.4693]], "relaxed_in": "r²SCAN+rVV10", "starting_structure": "a calculated one from the Alexandria database"}, "values": {"filled_shells": {"Rb 4p": {"electrons_per_atom": 6.0, "centre_eV": -11.03, "lower_mark_eV": -11.2, "upper_mark_eV": -10.7}, "Bi 6s": {"electrons_per_atom": 2.0, "centre_eV": -10.29, "lower_mark_eV": -12.3, "upper_mark_eV": -3.9}, "Bi 6p": {"electrons_per_atom": 2.5, "centre_eV": null, "lower_mark_eV": null, "upper_mark_eV": -1.6}, "Mn 3d": {"electrons_per_atom": 5.4, "centre_eV": -2.84, "lower_mark_eV": -3.7, "upper_mark_eV": -0.9}, "Te 5s": {"electrons_per_atom": 1.8, "centre_eV": -10.26, "lower_mark_eV": -11.5, "upper_mark_eV": -7.7}, "Te 5p": {"electrons_per_atom": 4.7, "centre_eV": -1.71, "lower_mark_eV": -3.6, "upper_mark_eV": -0.4}}, "shares_within_0.3_eV_of_the_valence_band_top_percent": {"Te 5p": 81, "Mn 3d": 11, "Bi 6s": 5, "Bi 6p": 1, "the rest": 3}, "shares_within_0.3_eV_of_the_conduction_band_bottom_percent": {"Bi 6p": 41, "Mn 3d": 23, "Te 5p": 18, "Te 5s": 6, "the rest": 11}, "shares_of_the_highest_filled_state_percent": {"Te 5p": 82, "Mn 3d": 8, "Bi 6s": 7, "the rest": 2}, "shares_of_the_lowest_empty_state_percent": {"Bi 6p": 50, "Te 5p": 15, "Mn 3d": 15, "Te 5s": 8, "the rest": 11}}, "ground_state": {"method": "r²SCAN+rVV10", "program": "our DFT code", "energy_above_hull_meV_per_atom": 10, "magnetic_order": "antiferromagnetic"}, "notes_on_the_results": {"notes": ["Part of Bi 6p lies far down, among the s bands, which pull its lower mark down to −8.6 eV, and can pull its centre too, which comes out at −3.24 eV, so neither is given as a value.", "The highest energy at which Rb 4p holds most of the states is −10.92 eV, and the next band begins 0.15 eV above that.", "The remaining notes are on the crystal's structure and ground state.", "The ground state's band edges weren't searched for again with spin–orbit coupling, so its gap with that may be too wide."]}, "run_times": {"this_property": ["Our DFT code, r²SCAN+rVV10 single point with density of states (24 atoms, 54 k-points, 234-point k-mesh for the density of states, spin-polarised): 5.0 min on 16 vCPUs (Intel Xeon)."]}}